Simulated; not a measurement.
{"formula": "Y4Sn2Sb", "space_group": "I-42d", "property": "Mössbauer parameters", "of": {"nucleus": "121Sb"}, "method": {"name": "r²SCAN", "program": "dft", "known_error": "In our tests its isomer shifts missed 16 measured ones by 0.5 mm/s on average, and its quadrupole couplings missed 83 measured ones of various elements, three of them Sb's, by 10% in the median."}, "notes": ["The parameters are for atoms at rest. Velocities are for the γ ray of 37.13 keV. The coupling is eQVzz, for the ground level's tabulated quadrupole moment Q of −543 mb (Stone, IAEA, INDC(NDS)-0833, 2021).", "The hyperfine field rests on the calculated magnetic order, leaves out its orbital and dipolar parts, and isn't given as a value. At Sb in Pd₂MnSb it was 15% too large (Phys. Rev. C 13, OSTI 7362589).", "The isomer shift is against InSb, from the density at the nucleus by a straight line that is fitted to the measured shifts of 16 sites. In our tests that line put InSb itself at +0.47 mm/s, and not at zero. How well it ranks similar crystals hasn't been tested.", "Spin–orbit coupling is left out, which can move the gradients at and beside Sn and Sb. In our tests it moved some heavy elements' by next to nothing, and Bi's in Bi₂Se₃ by over half.", "The gradients are those of the magnetic state, whose order, uneven filling of the orbitals or slight distortion can give a site a gradient or an asymmetry that the structure's symmetry forbids."], "caution": "The crystal's structure or ground state is in some doubt; see the notes after the results.", "values": {"sites": {"Sb": {"isomer_shift_mm_per_s": 1.47, "quadrupole_coupling_mm_per_s": -4.18, "Vzz_1e21_V_per_m2": 9.53, "asymmetry": 0, "Vzz_axis": "along c", "contact_hyperfine_field_T": null}}}, "structure": {"cell": {"a": 9.266, "c": 9.275}, "sites": [["Y", "16e", 0.0718, 0.1793, 0.305], ["Sn", "8d", 0.374, 0.25, 0.125], ["Sb", "4a", 0, 0, 0]], "relaxed_in": "r²SCAN", "starting_structure": "a calculated one from the Alexandria database"}, "ground_state": {"method": "r²SCAN", "program": "dft", "energy_above_hull_meV_per_atom": 39, "magnetic_order": "ferromagnetic"}, "notes_on_the_results": {"notes": ["At Sb the calculation gives a contact hyperfine field of −5.7 T, counted as positive along the crystal's net spin moment.", "By Löwdin's projections, Sb's valence shell holds 1.51 s and 3.91 p electrons, of which the p orbital along the axis of Vzz holds 1.27 electrons, and the two across it 1.32 each on average. These counts move charge from anions to cations, so they compare only between sites with like neighbours, and to about 0.03 electron. In our tests an imbalance of under 0.2 electron followed the gradient poorly. In a few test crystals an s electron was worth about −19 mm/s of shift, and a p electron +1.", "The remaining notes are on the crystal's structure and ground state.", "DFT often gives a metal weak moments that the real one lacks, so this one's may not be real."]}, "run_times": {"this_property": ["r²SCAN single point with electric field gradients, 2 runs (14 atoms, spin-polarised): 43 s (6×6×6 k-mesh) and 2.2 min (8×8×8 k-mesh) on 16 vCPUs.", "r²SCAN single point (14 atoms, 6×6×6 k-mesh, spin-polarised): 46 s on 16 vCPUs (AMD EPYC).", "Together these used 59 vCPU-minutes."]}}